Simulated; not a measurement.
{"formula": "V2Ru3Ge", "space_group": "Cmmm", "property": "magnetic moments under pressure", "method": {"name": "r²SCAN, from cells of slightly less and more volume with the shape and atoms relaxed, at 0 K", "program": "dft", "known_error": "In our tests of r²SCAN on three strongly magnetic metals, the net moment's fall with pressure was within 12% of the measured one in two of them, but three times too small in YFe₂, and in 29 crystals whose d ln m/d ln V was 1 or more, another meta-GGA found no magnetic order in half, and typically differed by a factor of two in the rest."}, "notes": ["The remaining notes are on the crystal's structure and ground state.", "r²SCAN can give a metal moments that are too large, or that the real one lacks, and can choose the wrong order."], "caution": "The crystal's structure or ground state is in some doubt; see the notes after the results.", "values": {"log_moment_slope_with_log_volume": 2.09, "hydrostatic_bulk_modulus_GPa": 254}, "structure": {"cell": {"a": 4.213, "b": 12.675, "c": 6.031}, "sites": [["V", "2a", 0, 0, 0], ["V", "2d", 0, 0, 0.5], ["V", "4i", 0, 0.3326, 0], ["Ru", "4l", 0, 0.5, 0.2482], ["Ru", "8n", 0, 0.1679, 0.2541], ["Ge", "4j", 0, 0.3393, 0.5]], "relaxed_in": "r²SCAN", "starting_structure": "a calculated one from the Alexandria database"}, "ground_state": {"method": "r²SCAN", "program": "dft", "energy_above_hull_meV_per_atom": 32, "magnetic_order": "ferrimagnetic", "kind_of_order_is_decided_in_this_method": false}, "notes_on_the_results": {"notes": ["With 2% less and more volume (steps of 0.02 in ln V), and the shape and atoms relaxed, in the same magnetic order, the pressure changes by +5.31 and −4.83 GPa, which is a bulk modulus of 254 GPa. Each 1% of volume changes a by 0.32%, b by 0.33% and c by 0.36%.", "The integral of the spin density's size, which is 0.37 μB per atom, changes by −4.09% when squeezed and by +4.25% when stretched, so d ln m/d ln V is 2.09. The net moment changes by −0.013 and +0.015 μB per formula unit.", "The remaining notes are on the crystal's structure and ground state.", "The magnetic order is undecided, since the lowest states are too close to rank with confidence."]}, "run_times": {"this_property": ["r²SCAN relaxation in a fixed cell, 6 runs (12 atoms, 540 k-points, spin-polarised): from 63 s (3 steps) to 2.7 min (4 steps) on 16 vCPUs (Intel Xeon), summing to 9.2 min."]}}